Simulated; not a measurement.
{"formula": "FeSb3(PO4)4", "space_group": "Pm", "property": "Bader charges", "method": {"name": "r²SCAN+U (U = 2.5 eV on Fe), with Bader's analysis of the density", "program": "our DFT code", "known_error": "In our tests on over 100 crystals, our DFT code's and VASP's mean charges of an element differed by 0.01 e in the median, and by about 0.3 e at most, in perchlorates, where our DFT code's match a calculation with all the electrons."}, "notes": ["Sites are numbered by element in the order of the structure's list, and are given only where an element's atoms differ by 0.05 e or more.", "A Bader charge is not an oxidation state: in a salt it's usually smaller, and in an alloy it also counts how the atoms share the space.", "Our own script averages the atoms' charges, and gives any maximum of the density on a bond between two like atoms of a non-metal or metalloid to those atoms.", "The values leave out spin–orbit coupling.", "The remaining notes are on the crystal's structure and ground state.", "In our tests on oxides, the gap in r²SCAN with a U missed measured ones by 0.5 eV on average, and was about as often too wide as too narrow.", "r²SCAN+U can choose the wrong magnetic order, or give one to a crystal that really has none."], "structure": {"cell": {"a": 4.979, "b": 6.547, "c": 9.931, "beta": 96.97}, "sites": [["Fe", "1a", 0.0132, 0, -0.0032], ["Sb", "1a", 0.0824, 0, 0.4424], ["Sb", "1b", 0.5879, 0.5, 0.1082], ["Sb", "1b", 0.6787, 0.5, 0.5931], ["P", "1a", 0.6054, 0, 0.1762], ["P", "1a", 0.6871, 0, 0.6853], ["P", "1b", 0.0245, 0.5, 0.8977], ["P", "1b", 0.0808, 0.5, 0.3726], ["O", "1a", 0.2979, 0, 0.1532], ["O", "1a", 0.6961, 0, 0.3295], ["O", "1a", 0.7706, 0, 0.8386], ["O", "1a", 0.9589, 0, 0.6219], ["O", "1b", 0.0159, 0.5, 0.742], ["O", "1b", 0.3848, 0.5, 0.3816], ["O", "1b", 0.7226, 0.5, 0.9277], ["O", "1b", 0.9664, 0.5, 0.2231], ["O", "2c", 0.163, 0.3041, 0.9584], ["O", "2c", 0.5227, 0.1895, 0.6388], ["O", "2c", 0.7339, 0.1785, 0.1039], ["O", "2c", 0.9657, 0.3198, 0.452]], "relaxed_in": "r²SCAN+U (U = 2.5 eV on Fe)", "starting_structure": "a calculated one from the Alexandria database"}, "values": {"mean_charges_e": {"Fe": 2.02, "Sb": 2.14, "P": 3.87, "O": -1.5}, "charges_of_unlike_sites_e": {"O1": -1.51, "O2": -1.5, "O3": -1.46, "O4": -1.47, "O5": -1.49, "O6": -1.54, "O7": -1.47, "O8": -1.51, "O9": -1.5, "O10": -1.51, "O11": -1.49, "O12": -1.49}, "mean_basin_volumes_Å3": {"Fe": 9.0, "Sb": 17.5, "P": 2.8, "O": 15.5}}, "ground_state": {"method": "r²SCAN+U", "program": "our DFT code", "energy_above_hull_meV_per_atom": 73, "magnetic_order": "antiferromagnetic"}, "run_times": {"this_property": ["Our DFT code, r²SCAN+U single point with Bader charges (48 atoms, 60 k-points, spin-polarised): 2.2 min on 16 vCPUs (AMD EPYC)."]}}